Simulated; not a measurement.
{"formula": "LaCu4P3", "space_group": "P4/nmm", "property": "plasma frequency and Fermi velocity", "method": {"name": "r²SCAN", "program": "The DFT code and BoltzTraP2 26.3.1", "known_error": "In our tests on 28 metals, its plasma frequencies missed the measured ones by 13% in the median and were mostly too high, most of all in the magnets Fe and FeSn, at 1.7 and 2.6 times the measured."}, "notes": ["BoltzTraP2 interpolated the bands from 1374 irreducible k-points. The sums over the Fermi surface are at 300 K, without spin–orbit coupling. The plasma frequency is Drude's, unscreened. All electrons are taken to have one mean free path λ, which isn't calculated. Correlations that make electrons heavier are left out."], "values": {"plasma_frequency_eV": 2.89, "rms_fermi_velocity_1e5_m_per_s": 5.68, "resistivity_times_mean_free_path_1e-16_ohm_m2": 35.1, "lowest_plasma_frequency_eV": 2.64, "highest_plasma_frequency_eV": 3.02, "resistivity_times_mean_free_path_along_best_axis_1e-16_ohm_m2": 33.3, "resistivity_times_mean_free_path_along_worst_axis_1e-16_ohm_m2": 39.4}, "structure": {"origin_choice": 2, "cell": {"a": 5.799, "c": 7.311}, "sites": [["La", "2c", 0.25, 0.25, 0.025], ["Cu", "8j", 0.0228, 0.0228, 0.6725], ["P", "2c", 0.25, 0.25, 0.4703], ["P", "4f", 0.75, 0.25, 0.1562]], "relaxed_in": "r²SCAN", "starting_structure": "a measured one from the Crystallography Open Database"}, "ground_state": {"method": "r²SCAN", "program": "dft", "energy_above_hull_meV_per_atom": 11, "magnetic_order": "none"}, "notes_on_the_results": {"notes": ["The plasma frequency is 3.02 eV in the ab plane and 2.64 along c, with a root mean square of 2.89. On their own k-mesh, these sums have 0.15 states per eV and atom at the Fermi level.", "The resistivity times λ is 33.3 × 10⁻¹⁶ Ω m² in the ab plane and 39.4 along c, with a harmonic mean of 35.1."]}, "run_times": {"this_property": ["r²SCAN single point with band energies, 10 runs (16 atoms, 192 k-points): from 11 s (bands at 42 k-points) to 40 s (bands at 550 k-points) on 16 vCPUs (AMD EPYC), summing to 4.0 min.", "BoltzTraP2, band interpolation and Boltzmann transport, 5 runs (16 atoms, 6 bands): from 4 s (42 irreducible k-points) to 13 s (1,374 irreducible k-points) on 4 vCPUs (Intel Xeon), summing to 30 s.", "Together these used 66 vCPU-minutes."]}}